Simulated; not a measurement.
{"fragment": "BI3", "formula": "BI3", "face": "Mo(110)", "about": "Part of a network of reactions for the thermal atomic layer deposition of Mo on itself. The slab was cut from the crystal at rev-vdW-DF2's lattice (a = 3.149 Å), and is 6.7 Å thick, with its lowest 50% of atoms held. In rev-vdW-DF2's tests of this slab with Cl, CO and an adatom, a finer k-mesh than the energies' moved an energy of adsorption by up to 0.03 eV (1.5%), a wider cell (where the site was the same) by 0.02 eV (0.8%), and more held layers by 0.02 eV (0.9%), where the percentages are of those energies' mean size. ", "method": "Plane-wave PAW DFT. rev-vdW-DF2 made the structures and vibrations, from starts that learned potentials proposed, and r²SCAN+rVV10, optB88-vdW and RPBE are single points on those structures. optB88-vdW is close kin to rev-vdW-DF2, so their agreement shows little, and RPBE has no dispersion, so it binds large fragments too weakly. A star marks what is adsorbed. Each fragment is alone in its cell on a clean face, where a film that grows is crowded and rough. Energies are electronic, with no zero-point energy unless they say so. The slab is Mo64, with its lowest 32 atoms held, in a cell of 1.12 nm² by 25 Å, with a dipole correction. Its k-mesh is 2×2 shifted for structures and 3×3 for energies, which are extrapolated from a Gaussian smearing of 0.2 eV. Each energy had a search for lower electronic states. rev-vdW-DF2's also tested for a magnet, and the other methods have spin only where it found one. Free molecules and solids were relaxed in rev-vdW-DF2 too, in cells and meshes of their own, and each method has one cutoff for them and the slab. Atoms count as bonded within 1.22 times the sum of their covalent radii plus 0.1 Å, and hollows of different stacking aren't told apart. Wavenumbers are with the slab held still, so by the reduced mass the stretch of a bond to one of its atoms is too low, by up to about half where that atom is much the lighter.", "search": "The learned potential PET-MAD relaxed 112 starts, which were made by docking it at random sites. It then tried 64 changes to the lowest. Another learned potential relaxed 144 more starts. DFT relaxed 4 of the proposed structures.", "known_errors": ["Against 9 binding energies of H, O and small molecules on Ru, Rh and Ir, derived from measurements, the mean absolute error was 0.33 eV (29% of the mean size) in rev-vdW-DF2, 0.49 (43%) in r²SCAN+rVV10, 0.33 (29%) in optB88-vdW and 0.29 (25%) in RPBE. In rev-vdW-DF2, all of them were too strong. RPBE's error is mostly that of NH₃ and two alkanes, which it binds too weakly or not at all. In rev-vdW-DF2, 7 differences between them of over 0.2 eV (0.61 on average) were 25% off, and 100% had the right sign. So rev-vdW-DF2 missed our pass mark (0.2 eV and 25%, with differences under 50% off and 85% right in sign). Trends between faces are barely tested. No measured case had a halogen, a precursor or a large ligand, or was on Mo or a compound.", "A random 75 early fragments were searched again, about three times as hard and from another seed. In rev-vdW-DF2 that found a state over 0.1 eV lower (3% of a mean formation energy) in 6 of them, by at most 0.8 eV. The larger ones among them had had about 50 to 65 starts on PET-MAD, where later ones have 112."], "first_starts_that_became_something_else_on_PET-MAD": {"B* + 3 I*": 77, "BI* + 2 I*": 31}, "adsorption_energy_eV": {"reaction": "BI3(g) → BI3*", "rev-vdW-DF2": -1.53, "r²SCAN+rVV10": -1.71, "optB88-vdW": -1.49, "RPBE": -0.37, "range": "1.34 eV, 105% of their mean size (0.22 eV without RPBE)", "signs": "agree"}, "formation_energy_eV": {"reaction": "3 HI(g) + BH3(g) → BI3* + 3 H2(g)", "rev-vdW-DF2": -3.22, "r²SCAN+rVV10": -3.38, "optB88-vdW": -3.18, "RPBE": -1.83, "range": "1.55 eV, 53% of their mean size (0.20 eV without RPBE)", "signs": "agree"}, "desorption": {"about": "Whole, by detailed balance with an ideal gas, assuming that every collision sticks with no barrier, on 15 sites a nm². It may react sooner. The adsorbate's atoms vibrate harmonically on a rigid slab, with imaginary modes and those under 50 cm⁻¹ raised to that, which understates the entropy of what is loosely bound.", "°C": [200, 300, 400], "rev-vdW-DF2_zero_point_change_on_adsorbing_eV": -0.0, "free_energy_of_adsorption_at_10_Pa_eV": {"rev-vdW-DF2": [-0.24, 0.02, 0.27], "r²SCAN+rVV10": [-0.42, -0.16, 0.09], "optB88-vdW": [-0.2, 0.06, 0.31]}, "log10_rate_constant_per_s": {"rev-vdW-DF2": [1.1, 3.7, 5.6], "r²SCAN+rVV10": [-0.8, 2.2, 4.2], "optB88-vdW": [1.5, 4.1, 5.8], "range": [2.3, 1.9, 1.6]}, "unbound_at_this_structure_or_too_weakly_bound_for_a_rate_in": ["RPBE"]}, "in_rev-vdW-DF2": {"bonded": "I to 3 Mo; I to 2 Mo", "bonds_to_the_slab_Å": {"I1–Mo(s)": [2.83, 2.94, 3.4], "I4–Mo(s)": [2.83, 2.96]}, "own_bonds_Å": {"I1–B2": 2.22, "B2–I3": 2.11, "B2–I4": 2.22}, "bader_charge_e": -0.27, "bader_charges_e": {"I1": -0.19, "B2": 0.26, "I3": -0.16, "I4": -0.19}, "work_function_eV": {"clean": 4.84, "with_it": 4.17}, "d_band_centre_of_the_bonded_atoms_when_clean_eV": -0.21, "largest_move_of_a_slab_atom_Å": 0.09, "wavenumbers_cm-1": "3i 24 42 44 59 67 111 120 131 157 523 664", "poses_and_their_eV_above_it_on_the_structures_mesh": [["I to 3 Mo; I to 2 Mo", 0.0], ["I to 1 Mo (×2)", 0.12]], "structure_Å": "I1 0.00 0.00 2.52; B2 -0.73 -1.74 3.69; I3 -0.72 -1.74 5.80; I4 -1.49 -3.46 2.52; Mo(s) 1.56 -0.49 0.07; Mo(s) 0.63 2.17 -0.03; Mo(s) -1.24 -0.37 0.00; Mo(s) -3.06 -2.98 0.07; Mo(s) -0.26 -3.10 0.00"}, "doubts": ["Some of these results are doubtful; see the notes after them."], "notes_on_the_results": {"doubts": ["In DFT 2 of its 4 starts didn't stay whole, and the lowest of those became B* + 3 I*, so this minimum may be a high and short-lived one, whose energy is no guide to how strongly the face binds it."]}, "run_times": ["a search for a fragment's poses with the learned potential PET-MAD (68 atoms): 361 s on 16 vCPUs (AMD EPYC).", "relaxations with a learned potential, and not DFT (68 atoms): 21 s on one shared H100.", "rev-vdW-DF2 relaxation of a slab, 5 runs (64 to 68 atoms): 29 to 938 s each on 16 vCPUs (AMD EPYC, Intel Xeon).", "rev-vdW-DF2 single point on a slab, with a search for lower electronic states, 3 runs (64 to 68 atoms): 20 to 403 s each on 16 vCPUs (AMD EPYC).", "r²SCAN+rVV10 single point on a slab, with a search for lower electronic states, 2 runs (64 to 68 atoms): 166 to 271 s each on 16 vCPUs (AMD EPYC).", "optB88-vdW single point on a slab, with a search for lower electronic states, 2 runs (64 to 68 atoms): 41 to 63 s each on 16 vCPUs (AMD EPYC).", "RPBE single point on a slab, with a search for lower electronic states, 2 runs (64 to 68 atoms): 45 to 89 s each on 16 vCPUs (AMD EPYC, Intel Xeon).", "rev-vdW-DF2 force constants of an adsorbate by finite differences in the DFT code (68 atoms): 308 s on 16 vCPUs (AMD EPYC)."]}